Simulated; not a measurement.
{"formula": "Ba3Ti2TaO9", "space_group": "P-3m1", "property": "magnetocrystalline anisotropy and orbital moments", "method": {"name": "r²SCAN with spin–orbit coupling, by second variation with a local stand-in for r²SCAN's exchange–correlation kernel in the spins' response", "program": "dft", "known_error": "On 20 ferromagnetic metals in our tests, given their measured structures and orders, it had the measured easy direction for 15 and the anisotropy constant within a factor of two for 10, but another order can reverse its sign."}, "notes": ["These values belong to the calculated collinear order, which may well not be the real one, and another order would have others.", "The finest k-mesh has 1,944 points, with 115 empty bands and a smearing of 0.1 eV.", "The remaining notes are on the crystal's structure and ground state.", "r²SCAN+U can choose the wrong magnetic order, or give one to a crystal that really has none.", "A U can give moments to a compound with one d electron that really has none, as it does the metal SrVO₃, and VO₂, whose ions really pair."], "caution": "The crystal's structure or ground state is in some doubt; see the notes after the results.", "structure": {"cell": {"a": 5.721, "c": 6.99}, "sites": [["Ba", "1a", 0, 0, 0], ["Ba", "2d", "1/3", "2/3", 0.3312], ["Ti", "2d", "1/3", "2/3", 0.8432], ["Ta", "1b", 0, 0, 0.5], ["O", "3e", 0.5, 0, 0], ["O", "6i", 0.1653, 0.8347, 0.6656]], "relaxed_in": "r²SCAN+U (U = 1.4 eV on Ti)", "starting_structure": "a guess, made by putting other elements into another crystal's structure, and relaxing or resizing it with learned potentials"}, "values": {"anisotropy_constant_MJ_per_m3": null}, "ground_state": {"method": "r²SCAN+U", "program": "dft", "energy_above_hull_meV_per_atom": 3, "magnetic_order": "ferromagnetic", "kind_of_order_is_decided_in_this_method": false}, "notes_on_the_results": {"notes": ["None of the figures below is given as a value, since it is an oxide or a halide that comes out as a metal, which is often false and then spoils the anisotropy.", "Spin–orbit coupling is added to the collinear state by second variation. In r²SCAN the spin moments within atomic spheres are Ti 0.30, Ta 0.05 μB. This calculation leaves out the U, so its moments and gap differ from the ground state's. The net spin moment gives μ₀M = 0.05 T.", "The easy axis comes out as c. Spins at right angles to it, along a, cost 0.0056 meV per magnetic atom more, so K = 0.0091 MJ/m³, to within about 0.0048 from the k-points and their smearing.", "Orbital moments within atomic spheres, in second variation, with the spins along c and then along a, and positive where parallel to the atom's spin: Ti −0.013 and −0.013; Ta −0.010 and −0.010 μB.", "The remaining notes are on the crystal's structure and ground state.", "The magnetic order is undecided, since the lowest states are too close to rank with confidence.", "The Ti ions lie on a symmetry axis and, by a rough count from the net moment, may have their d level partly filled, and no run started from a Jahn–Teller distortion that alternates from ion to ion. So r²SCAN+U could have missed a gap that needs such a distortion, or an order of the orbitals or charges.", "The ground state's Fermi level lies about 0.8 eV above a gap of about 2.2 eV, with 1 electron between them for every 15 atoms.", "The crystal comes out as a metal with its U, which suits insulators: a U favours moments, and an order of charges or orbitals that would open a gap can be missed."]}, "run_times": {"this_property": ["r²SCAN single point with force-theorem magnetic anisotropy, 2 runs (15 atoms, 243 k-points, spin-polarised): 29 s and 78 s (1,944-point k-mesh for the non-self-consistent bands) on 16 vCPUs (AMD EPYC).", "pymatgen, Ewald sums of magnetic dipoles: 1 s on 4 vCPUs (Intel Xeon).", "Together these used 29 vCPU-minutes."]}}